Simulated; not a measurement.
{"material": "amorphous Ge₁₇Si₁₅As₈Se₆₀", "nominal_atomic_percent": {"As": 8.0, "Ge": 17.0, "Se": 60.0, "Si": 15.0}, "how_its_cells_were_made": "A learned potential (a NEP) cooled 6 melts of about 100 atoms (starting temperature 1200 K) at 0.7 K/ps, under 0.3 GPa, and another, PET-MAD, annealed them. VASP, in r²SCAN+rVV10 without spin, then relaxed each glass's atoms and volume at 0 K. The melts were cooled under a load, which was chosen to bring six trial glasses near their measured densities. So fast a quench leaves more disorder than a real glass has, and the composition may really crystallise or unmix.", "cell": "Number 2 of 6. One cell's values scatter about the glass's.", "atoms_in_the_cell": {"As": 8, "Ge": 17, "Se": 60, "Si": 15}, "structure": {"method": "A learned potential's quench, last relaxed in r²SCAN+rVV10 by our DFT code.", "cubic_cell_side_angstrom": 14.443, "positions_angstrom": {"As": [[6.31, 4.16, 8.73], [12.99, 12.05, 6.94], [5.81, 8.65, 0.17], [4.48, 6.88, 1.35], [0.94, 11.43, 6.9], [1.59, 10.75, 9.18], [4.26, 3.05, 9.73], [7.48, 6.55, 12.84]], "Ge": [[5.27, 3.73, 6.55], [9.23, 4.98, 11.91], [0.06, 8.93, 8.45], [12.86, 8.81, 11.59], [3.97, 12.03, 5.25], [5.65, 11.59, 9.0], [6.07, 0.5, 10.43], [0.16, 12.09, 10.65], [5.0, 0.32, 7.36], [10.99, 6.07, 10.34], [2.57, 5.4, 11.46], [0.02, 7.02, 13.61], [7.98, 8.69, 11.32], [12.73, 0.61, 11.06], [5.61, 6.29, 11.37], [1.77, 9.34, 5.46], [6.7, 11.79, 12.17]], "Se": [[3.56, 2.04, 6.54], [7.58, 12.9, 10.23], [3.82, 10.02, 0.04], [10.4, 2.18, 7.63], [14.06, 1.86, 5.03], [4.6, 4.05, 11.96], [0.7, 5.12, 4.51], [1.73, 12.37, 12.45], [9.9, 10.27, 4.27], [3.57, 7.5, 11.9], [13.65, 7.3, 9.87], [1.0, 10.63, 2.27], [2.04, 13.32, 5.96], [12.31, 2.95, 10.88], [13.38, 4.4, 7.84], [0.71, 4.89, 12.76], [2.77, 2.39, 2.74], [11.33, 4.54, 5.01], [1.42, 7.57, 7.1], [8.35, 10.45, 13.12], [12.13, 7.16, 13.23], [2.37, 4.49, 9.27], [6.72, 2.46, 0.19], [9.68, 13.88, 4.94], [12.29, 9.85, 1.21], [14.02, 3.03, 1.44], [12.48, 9.76, 7.43], [0.91, 13.89, 1.39], [0.61, 6.88, 1.43], [6.98, 1.27, 8.14], [4.31, 5.63, 5.44], [5.56, 13.49, 13.45], [12.46, 11.19, 11.16], [5.64, 6.48, 9.02], [9.82, 2.19, 2.43], [13.08, 8.17, 4.17], [7.25, 13.76, 2.22], [10.63, 14.29, 10.31], [5.88, 13.31, 5.74], [10.17, 4.21, 14.06], [7.03, 9.6, 2.06], [7.66, 7.39, 5.15], [7.13, 3.5, 5.04], [10.91, 13.01, 1.75], [4.21, 11.97, 2.91], [4.91, 10.62, 11.19], [13.15, 12.24, 4.52], [3.75, 8.1, 3.3], [10.33, 8.45, 10.56], [4.01, 10.0, 6.39], [9.78, 5.9, 8.16], [8.48, 2.87, 10.94], [4.04, 13.67, 9.25], [0.02, 14.27, 9.66], [2.08, 1.57, 13.33], [6.61, 5.84, 2.18], [13.0, 14.41, 13.31], [0.64, 9.08, 12.71], [10.0, 7.14, 2.19], [9.28, 0.34, 13.65]], "Si": [[9.02, 2.39, 0.28], [13.47, 4.01, 5.62], [3.2, 10.06, 2.21], [11.12, 4.33, 7.28], [10.97, 12.3, 3.91], [0.7, 3.11, 3.44], [14.07, 8.8, 2.19], [7.19, 0.2, 0.12], [6.39, 5.59, 4.56], [7.92, 7.7, 2.89], [0.8, 14.1, 13.57], [11.26, 8.92, 3.02], [1.37, 1.67, 1.07], [9.38, 14.42, 2.72], [10.4, 2.1, 9.92]]}}, "density": {"method": "The volume that VASP's r²SCAN+rVV10 gave after the learned potential's quench.", "known_error": "It was about 4% under the measured density in 32 chalcogenide glasses and films.", "g_per_cm3": 3.85}, "thermal_conductivity": {"method": "Calculated by the harmonic theory of Allen and Feldman, in r²SCAN+rVV10 without spin, by our plane-wave PAW DFT code. That relaxed the cell's atoms again at its volume, to 0.003 eV/Å, and found its force constants by perturbation theory, at 300 eV and Γ. They were interpolated to 4×4×4 wavevectors, with the long-ranged forces of the Born charges. A mode's diffusivity sums its couplings to the others by the heat flux, and we gave that sum's delta function a Gaussian's standard deviation of 0.46 meV, which is four spacings of the lower half of the modes. The modes have Bose–Einstein statistics, and the structure is frozen at every temperature. Anharmonicity, the long free paths of sound waves, any electrons' heat and a film's interfaces are left out.", "known_error": "It usually reads low, and it failed its check on changes. For about 35 chalcogenide glasses and films at room temperature, it gave a median of about 0.75 of the measured value, and 0.6 to 1.15 for eight in ten. Most bulk selenides read about 0.7, as did Ge₂Sb₂Te₅, the best-measured film, while one laboratory's films and two Te-rich glasses mostly read high. It followed the changes among bulk Ge–Ga–Se glasses, but among like tellurides it did worse than assuming none. Other temperatures are unchecked, and many such glasses soften or crystallise below 600 K.", "at_300_k_w_per_m_k": 0.145, "along_x_y_and_z_at_300_k_w_per_m_k": [0.124, 0.136, 0.176], "by_temperature_w_per_m_k": {"100 K": 0.127, "150 K": 0.137, "200 K": 0.141, "250 K": 0.144, "300 K": 0.145, "400 K": 0.147, "500 K": 0.148, "600 K": 0.148}}, "dielectric_response": {"method": "Perturbation theory in r²SCAN+rVV10 by our DFT code, on one shifted k-point, with the ions' part from the harmonic modes at Γ. One soft mode can dominate that part in a cell.", "known_error": "These weren't checked against measurements, and defect levels in a quenched cell's gap can inflate them. In 99 chalcogenide cells the electronic constant was a median 6% above that of a method in VASP, and the static one 9%.", "electronic_dielectric_constant": 6.23, "static_dielectric_constant": 9.14, "mean_born_charges_e": {"As": 0.62, "Ge": 2.14, "Se": -1.27, "Si": 2.34}}, "run_times": ["r²SCAN+rVV10 relaxation, perturbation theory with a field and Allen–Feldman sums in our DFT code (100 atoms): 949 s on 16 vCPUs (AMD EPYC)."]}